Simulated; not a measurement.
{"material": "amorphous SiO₂/largely crystalline HfO₂ with an oxide layer of 50% In and 50% Zr", "family": "dipole layers between amorphous silica and largely crystalline hafnia", "design": {"dopant": "Zr", "codopant": "In", "share": 50}, "added_cations_1e14_per_cm2": {"In": 3.63, "Zr": 3.63}, "method": "Learned potentials made this structure. NEP89 quenched the two films, and PET-MAD relaxed them, and then, with every mass set to 25 u, melted the middle of the stack at 5000 K, held it at 3200 K for 4.5 ps, cooled it to 1400 K in 9 ps and then to 100 K, and relaxed it. r²SCAN at 500 eV (PAW, Γ point, dipole correction) then relaxed it for up to 12 steps, towards 0.12 eV/Å. Atoms tagged 0 stayed where the potentials put them, and those tagged 2 moved as one body. The undoped stacks' and crystalline oxides' values were calculated beforehand in the DFT code, with the same PAW files. A threshold shift is the vacuum step of a blank, which is the same stack with a layer of HfO₂, less this stack's.", "check_against_measurements": "This method missed its check: for six elements, differences between mean shifts were 0.32 V off, where 0.25 was allowed and predicting no change gives 0.44. That supports a large change's direction, and not its size. The other quantities are unchecked. No measured shift was compared for In. No measured shift was compared for Zr.", "limits": "There is no silicon channel, gate metal or fixed charge, and the layer was put at the interface by hand. The potentials have no explicit long-range electrostatics. PET-MAD's energies favour large dipoles more than r²SCAN's do, so it probably exaggerates differences between layers. The slab's free faces can set its gap. The melt's height is fixed by an assumed volume for each oxide, which the added thickness mostly repeats.", "note": "This is one small glass. Its step scatters from glass to glass by 0.6 to 1.2 V, depending on the layer, so only the mean of many is a prediction. A state's shares are as the DFT code divides it among the atoms, and another division would give other shares.", "zero_of_the_shifts": "The blank only adds HfO₂ to HfO₂, which should shift nothing, yet its vacuum step lies 0.26 ± 0.05 V from that of the stack with no layer, for an unknown cause. So the zero of these shifts is unsure by about that much, and those from the blank were mostly more negative than the measured ones. This layer's mean shift is negative from the blank and positive from the stack with no layer, so the calculation doesn't show which way it moves a threshold.", "threshold_shift_of_all_cells_V": {"mean": -0.121, "standard_error": 0.066, "cells": 128, "mean_from_the_stack_with_no_layer": 0.144}, "r2SCAN": {"vacuum_step_hafnia_less_silica_eV": -1.577, "slab_gap_eV": 2.964, "highest_filled_state_shares": {"O": 0.95, "Si": 0.01, "Hf": 0.01, "Zr": 0.02, "In": 0.01}, "lowest_empty_state_shares": {"O": 0.52, "Si": 0.03, "Hf": 0.01, "Zr": 0.02, "In": 0.42}, "threshold_shift_V": -0.083, "largest_force_left_eV_per_angstrom": 0.107, "dopants": {"In": {"effective_coordination_number": 4.43, "oxygen_bond_angstrom": 2.097, "share_of_its_oxygens_on_Si": 0.33, "share_of_its_oxygens_on_Hf": 0.47}, "Zr": {"effective_coordination_number": 5.05, "oxygen_bond_angstrom": 2.065, "share_of_its_oxygens_on_Si": 0.5, "share_of_its_oxygens_on_Hf": 0.56}}, "Si_O_Si_bridges": 40, "oxygens_on_one_Si": 16, "O_O_bonds": 0}, "structure_from_the_learned_potentials": {"cell_angstrom": [10.5, 10.5, 29.0], "elements": "O O O O O O Si O O O O Si O Si O O O O O O Si Si O O O Si O O Si Si O O Si O O O Si Si O O O Si O Si O Si O O O O O Si Si Si O O Si Si O Si O Si O Si O O O Si O O O Si O Hf Hf O O Hf O Hf Hf O O Hf O O Hf O O O O O Hf Hf Hf O O O O O O Hf O Hf O O O Hf O Hf O Hf Hf Hf O O Hf O O O O O O Hf O O O O O O O O Hf O O O Hf Hf O O Hf Hf O O O Zr O O O O In O In O In In O O O O O Zr O Zr O Zr", "tags": "0111001010010010101010111001010000101100101101000110011100100100110111011222112211222222211111112221222212221112211111212111122211211221212221111111111111111111111111", "positions_angstrom": [[5.513, 0.102, 5.455], [9.42, 0.983, 9.804], [8.246, 7.868, 12.071], [7.463, 5.415, 11.657], [1.048, 9.253, 6.218], [4.401, 6.578, 8.343], [4.386, 3.512, 9.594], [0.268, 1.223, 5.414], [7.536, 1.485, 11.677], [9.171, 1.807, 7.4], [7.974, 6.078, 5.285], [6.87, 9.553, 15.815], [6.774, 4.021, 6.264], [9.333, 6.546, 8.027], [9.759, 8.676, 14.284], [2.059, 8.61, 8.532], [7.167, 8.527, 14.55], [5.366, 3.629, 8.345], [8.984, 6.645, 9.686], [2.837, 3.448, 8.905], [5.103, 7.697, 9.291], [8.251, 4.642, 6.064], [4.459, 4.868, 10.446], [8.527, 6.284, 14.096], [7.423, 5.087, 18.052], [6.03, 10.327, 8.469], [4.247, 4.987, 6.301], [6.262, 0.087, 10.014], [10.263, 1.562, 8.552], [2.307, 8.359, 10.099], [8.074, 7.434, 7.472], [4.642, 2.486, 6.046], [9.298, 1.867, 5.78], [9.106, 3.44, 5.342], [9.487, 3.098, 11.646], [2.879, 0.58, 5.954], [5.995, 1.139, 11.217], [1.668, 5.79, 11.652], [4.71, 0.629, 7.928], [7.489, 8.835, 5.359], [5.258, 0.476, 12.479], [4.408, 0.924, 6.338], [1.635, 6.947, 10.512], [1.304, 0.463, 11.659], [7.22, 0.104, 7.415], [0.774, 6.524, 16.584], [5.75, 8.758, 8.232], [9.016, 5.047, 7.453], [2.831, 7.26, 6.398], [1.726, 1.692, 10.668], [1.582, 9.553, 10.895], [1.318, 0.357, 6.334], [1.547, 7.996, 7.124], [1.602, 3.136, 9.927], [3.025, 6.059, 12.529], [1.675, 4.307, 11.014], [7.268, 7.373, 6.039], [4.265, 6.544, 6.721], [6.334, 7.217, 10.256], [5.257, 3.793, 6.733], [1.049, 0.831, 7.871], [8.452, 7.881, 13.749], [5.643, 7.14, 6.079], [7.098, 10.354, 5.803], [5.043, 2.356, 10.616], [3.945, 8.305, 10.279], [0.276, 7.023, 7.407], [9.138, 1.554, 11.321], [1.371, 8.075, 16.708], [0.283, 3.044, 9.019], [8.124, 0.929, 5.142], [7.809, 6.845, 10.854], [4.965, 4.325, 17.492], [0.422, 1.894, 23.428], [0.423, 7.148, 23.426], [5.675, 3.047, 23.849], [6.931, 1.255, 18.696], [3.088, 3.974, 18.526], [9.177, 8.298, 23.851], [9.174, 9.734, 22.322], [0.198, 0.393, 19.572], [9.075, 9.859, 20.169], [2.168, 8.296, 23.852], [7.422, 7.15, 23.431], [7.422, 0.644, 21.841], [3.922, 0.644, 21.839], [2.173, 4.483, 22.329], [5.673, 8.298, 23.858], [9.173, 5.856, 23.799], [6.139, 4.403, 20.157], [6.084, 7.201, 19.349], [1.736, 4.479, 20.069], [7.306, 9.934, 19.159], [3.339, 9.018, 16.564], [6.311, 3.18, 18.571], [9.254, 7.243, 19.605], [7.426, 3.37, 22.035], [3.923, 5.896, 21.844], [0.426, 5.887, 21.846], [10.391, 10.184, 17.771], [0.424, 3.361, 22.037], [3.922, 7.146, 23.43], [5.67, 0.606, 23.796], [2.172, 9.731, 22.321], [3.781, 5.892, 18.896], [0.423, 8.611, 22.028], [2.176, 5.854, 23.801], [5.674, 4.487, 22.325], [9.419, 3.666, 17.105], [3.896, 0.379, 19.437], [4.776, 4.913, 14.17], [5.672, 9.735, 22.327], [9.177, 4.485, 22.328], [7.694, 6.024, 19.8], [1.515, 2.358, 18.361], [9.608, 2.006, 19.557], [5.522, 6.288, 17.521], [5.563, 9.832, 20.191], [2.171, 3.043, 23.857], [9.654, 6.612, 16.517], [3.923, 3.369, 22.04], [4.355, 2.429, 19.125], [7.041, 9.005, 17.379], [3.97, 7.447, 20.027], [10.235, 0.639, 12.143], [9.172, 0.604, 23.795], [3.924, 8.618, 22.042], [0.422, 0.637, 21.843], [9.365, 4.728, 20.155], [5.29, 9.989, 15.694], [7.422, 5.897, 21.847], [0.287, 5.776, 12.499], [8.319, 5.246, 16.009], [9.173, 3.046, 23.854], [5.671, 5.856, 23.799], [2.834, 3.574, 16.549], [7.423, 1.9, 23.424], [0.539, 6.423, 19.868], [7.422, 8.618, 22.04], [2.172, 0.601, 23.793], [3.922, 1.896, 23.425], [10.406, 3.568, 18.805], [2.138, 10.369, 20.148], [3.889, 8.826, 18.572], [8.683, 3.79, 14.492], [3.912, 10.487, 13.875], [1.473, 5.808, 15.343], [4.068, 7.104, 16.447], [8.155, 0.106, 15.694], [3.724, 1.738, 14.955], [3.232, 6.477, 14.568], [2.004, 10.238, 15.51], [4.863, 3.358, 15.546], [3.276, 0.477, 17.52], [5.128, 5.235, 12.229], [8.636, 2.113, 15.827], [2.03, 7.602, 20.237], [0.126, 1.387, 15.641], [6.571, 6.098, 15.902], [2.284, 0.488, 12.907], [0.982, 5.622, 17.993], [9.145, 4.711, 12.768], [3.518, 8.564, 14.376], [2.065, 1.693, 16.352], [6.756, 2.936, 16.397], [0.004, 9.781, 15.811]]}, "structure_after_r2SCAN": {"cell_angstrom": [10.5, 10.5, 29.0], "elements": "O O O O O O Si O O O O Si O Si O O O O O O Si Si O O O Si O O Si Si O O Si O O O Si Si O O O Si O Si O Si O O O O O Si Si Si O O Si Si O Si O Si O Si O O O Si O O O Si O Hf Hf O O Hf O Hf Hf O O Hf O O Hf O O O O O Hf Hf Hf O O O O O O Hf O Hf O O O Hf O Hf O Hf Hf Hf O O Hf O O O O O O Hf O O O O O O O O Hf O O O Hf Hf O O Hf Hf O O O Zr O O O O In O In O In In O O O O O Zr O Zr O Zr", "tags": "0111001010010010101010111001010000101100101101000110011100100100110111011222112211222222211111112221222212221112211111212111122211211221212221111111111111111111111111", "positions_angstrom": [[5.513, 0.102, 5.455], [9.439, 0.97, 9.804], [8.32, 7.894, 12.016], [7.517, 5.438, 11.632], [1.048, 9.253, 6.218], [4.401, 6.578, 8.343], [4.386, 3.516, 9.589], [0.268, 1.223, 5.414], [7.586, 1.538, 11.661], [9.171, 1.807, 7.4], [7.974, 6.078, 5.285], [7.034, 9.6, 15.731], [6.774, 4.021, 6.264], [9.333, 6.546, 8.027], [9.918, 8.708, 14.182], [2.059, 8.61, 8.532], [7.325, 8.567, 14.479], [5.366, 3.629, 8.345], [9.003, 6.647, 9.671], [2.837, 3.448, 8.905], [5.107, 7.697, 9.289], [8.251, 4.642, 6.064], [4.473, 4.876, 10.425], [8.675, 6.322, 14.032], [7.611, 5.13, 17.966], [6.03, 10.327, 8.469], [4.247, 4.987, 6.301], [6.312, 0.114, 9.996], [10.263, 1.562, 8.552], [2.327, 8.364, 10.093], [8.074, 7.434, 7.472], [4.642, 2.486, 6.046], [9.298, 1.867, 5.78], [9.106, 3.44, 5.342], [9.558, 3.12, 11.589], [2.879, 0.58, 5.954], [6.057, 1.174, 11.187], [1.768, 5.788, 11.635], [4.71, 0.629, 7.928], [7.489, 8.835, 5.359], [5.35, 0.485, 12.446], [4.408, 0.924, 6.338], [1.706, 6.928, 10.482], [1.345, 0.463, 11.644], [7.22, 0.104, 7.415], [0.942, 6.557, 16.495], [5.75, 8.758, 8.232], [9.016, 5.047, 7.453], [2.831, 7.26, 6.398], [1.742, 1.683, 10.64], [1.575, 9.541, 10.888], [1.318, 0.357, 6.334], [1.547, 7.996, 7.124], [1.608, 3.134, 9.924], [3.138, 6.054, 12.482], [1.713, 4.293, 11.021], [7.268, 7.373, 6.039], [4.265, 6.544, 6.721], [6.339, 7.217, 10.261], [5.257, 3.793, 6.733], [1.049, 0.831, 7.871], [8.596, 7.916, 13.678], [5.643, 7.14, 6.079], [7.098, 10.354, 5.803], [5.081, 2.376, 10.611], [3.965, 8.335, 10.273], [0.276, 7.023, 7.407], [9.189, 1.572, 11.311], [1.536, 8.106, 16.615], [0.285, 3.046, 9.016], [8.124, 0.929, 5.142], [7.837, 6.869, 10.828], [5.167, 4.365, 17.403], [0.622, 1.93, 23.33], [0.623, 7.185, 23.329], [5.875, 3.083, 23.752], [7.136, 1.274, 18.597], [3.291, 4.013, 18.431], [9.376, 8.334, 23.753], [9.374, 9.77, 22.225], [0.392, 0.418, 19.473], [9.274, 9.9, 20.073], [2.368, 8.332, 23.755], [7.622, 7.186, 23.334], [7.622, 0.681, 21.744], [4.122, 0.68, 21.742], [2.373, 4.519, 22.232], [5.873, 8.334, 23.761], [9.373, 5.892, 23.702], [6.335, 4.439, 20.062], [6.295, 7.255, 19.266], [1.926, 4.516, 19.978], [7.495, 9.953, 19.069], [3.508, 9.036, 16.497], [6.506, 3.206, 18.48], [9.455, 7.28, 19.509], [7.626, 3.407, 21.937], [4.123, 5.932, 21.747], [0.626, 5.923, 21.749], [10.59, 10.219, 17.669], [0.624, 3.398, 21.94], [4.122, 7.183, 23.333], [5.87, 0.643, 23.699], [2.372, 9.768, 22.224], [3.985, 5.927, 18.821], [0.623, 8.647, 21.93], [2.375, 5.89, 23.703], [5.874, 4.523, 22.228], [9.6, 3.697, 17.03], [4.095, 0.411, 19.337], [4.939, 4.918, 14.101], [5.872, 9.771, 22.229], [9.376, 4.521, 22.231], [7.896, 6.065, 19.708], [1.719, 2.426, 18.248], [9.824, 2.037, 19.464], [5.718, 6.332, 17.44], [5.758, 9.868, 20.097], [2.371, 3.08, 23.76], [9.824, 6.651, 16.438], [4.123, 3.406, 21.943], [4.56, 2.464, 19.031], [7.219, 9.042, 17.286], [4.161, 7.476, 19.947], [10.283, 0.666, 12.146], [9.372, 0.64, 23.697], [4.124, 8.654, 21.944], [0.622, 0.673, 21.745], [9.56, 4.761, 20.061], [5.447, 10.01, 15.616], [7.622, 5.933, 21.749], [0.39, 5.818, 12.482], [8.491, 5.279, 15.932], [9.373, 3.082, 23.757], [5.871, 5.892, 23.702], [3.049, 3.614, 16.457], [7.623, 1.937, 23.326], [0.737, 6.458, 19.777], [7.622, 8.654, 21.942], [2.371, 0.638, 23.696], [4.122, 1.933, 23.328], [10.607, 3.604, 18.718], [2.337, 10.414, 20.049], [4.074, 8.856, 18.493], [8.852, 3.814, 14.423], [4.012, 10.498, 13.82], [1.629, 5.832, 15.258], [4.231, 7.121, 16.383], [8.319, 0.146, 15.604], [3.881, 1.769, 14.87], [3.403, 6.481, 14.507], [2.193, 10.271, 15.435], [5.052, 3.37, 15.471], [3.456, 0.509, 17.432], [5.264, 5.234, 12.159], [8.832, 2.143, 15.755], [2.224, 7.64, 20.149], [0.31, 1.406, 15.542], [6.751, 6.138, 15.824], [2.37, 0.483, 12.853], [1.172, 5.661, 17.901], [9.254, 4.745, 12.705], [3.668, 8.564, 14.312], [2.251, 1.734, 16.265], [6.949, 2.963, 16.325], [0.187, 9.807, 15.71]]}, "run_times": ["melt and quench of 2 cells with the learned potential PET-MAD, 64 runs (166 atoms): 2,356 to 4,833 s each on 4 vCPUs (AMD EPYC, Intel Xeon).", "r²SCAN relaxation, 128 runs (166 atoms): 92 to 1,070 s each on 16 vCPUs (AMD EPYC, Intel Xeon).", "HSE06 single point, 4 runs (166 atoms): 469 to 972 s each on 16 vCPUs (AMD EPYC, Intel Xeon)."]}